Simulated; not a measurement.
{"formula": "Ca4Ag2AuZn", "space_group": "R-3m", "property": "Bader charges", "method": {"name": "r²SCAN, with Bader's analysis of the density", "program": "our DFT code", "known_error": "In our tests on over 100 crystals, our DFT code's and VASP's mean charges of an element differed by 0.01 e in the median, and by about 0.3 e at most, in perchlorates, where our DFT code's match a calculation with all the electrons."}, "notes": ["A Bader charge is not an oxidation state: in a salt it's usually smaller, and in an alloy it also counts how the atoms share the space.", "Our own script averages the atoms' charges, and gives any maximum of the density on a bond between two like atoms of a non-metal or metalloid to those atoms.", "Electrons between the atoms, as in an electride, count as an atom's unless the density has a maximum there.", "The values leave out spin–orbit coupling."], "structure": {"cell": {"a": 5.169, "c": 25.296}, "sites": [["Ca", "6c", 0, 0, 0.123], ["Ca", "6c", 0, 0, 0.3732], ["Ag", "6c", 0, 0, 0.2468], ["Au", "3a", 0, 0, 0], ["Zn", "3b", 0, 0, 0.5]], "relaxed_in": "r²SCAN", "starting_structure": "a calculated one from the Alexandria database"}, "values": {"mean_charges_e": {"Ca": 1.34, "Ag": -1.28, "Au": -1.65, "Zn": -1.15}, "mean_basin_volumes_Å3": {"Ca": 14.8, "Ag": 33.7, "Au": 36.7, "Zn": 31.9}}, "ground_state": {"method": "r²SCAN", "program": "our DFT code", "energy_above_hull_meV_per_atom": 50, "magnetic_order": "none"}, "run_times": {"this_property": ["Our DFT code, r²SCAN single point with Bader charges (8 atoms, 500 k-points): 19 s on 4 vCPUs (Intel Xeon)."]}}